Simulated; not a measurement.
{"material": "V₃Sb on c-BN(110)", "family": "contacts to nitride semiconductors", "design": {"semiconductor": "c-BN", "face": "(110)", "contact": "V3Sb"}, "name": "V₃Sb on c-BN(110)", "semiconductor": "c-BN", "semiconductor_face": "(110)", "contact": "V3Sb", "contact_structure": "relaxed from COD 1538993", "contact_space_group": "Pm-3n", "spin": "none, so any magnetic order is left out", "terminating_element": null, "segregated_element": null, "method": "Periodic cells of alternating semiconductor and contact, each with two interfaces and its own orientation of the contact, which takes the strain. The learned potential PET-MAD chose each cell's endings and arrangement. Our DFT code then relaxed all but the semiconductor's middle in r²SCAN (PAW, 480 eV). A barrier joins r²SCAN's Fermi level to the bulk's HSE06 band edges through the electrostatic potential in that middle, with spin–orbit coupling in the valence edge. It and the interface energy are means of the cell's two interfaces. The interface energy is against the bulk semiconductor and the strained contact, whose strain energy is the learned potential's, at the chemical potentials given, which are in the middle of any range that is left free, and against the pure element for any added atoms. That with no reservoir has each cell at the potentials that favour it least, of those that the two crystals allow. A relaxation has settled once its forces are under 0.12 eV/Å and the next step promises under 0.03 eV, or once they are under 0.35 eV/Å and two steps have gained under 0.03 eV.", "check_against_measurements": {"summary": "This method failed its comparison with measurements on such contacts. Against published electron barriers of 13 contacts on GaN and AlN, it was 1.16 eV off (root mean square), though studies of n-type and p-type layers differ by more than that among themselves. Within one study, the difference between two contacts was 1.00 eV off, which is worse than the 0.42 eV of predicting none. AlGaN₂, BN, most compounds and interface energies are unchecked. That comparison came before the search was made to favour stoichiometric faces, and a rerun of most of its cases was still worse than predicting none. The calculated gaps of GaN and AlN are 3.15 and 5.61 eV, against a measured 3.43 (Liu et al., MRS Proceedings) and 6.02 (Physical Review B 82, 075208, 2010). So these values are this method's, and aren't known to be a real contact's.", "properties": {}}, "notes": ["with one cell, the barrier is that of the arrangement found, and another search could give a different one", "every interface is clean and at 0 K; the search lets the outer 3 to 4 Å of each crystal mix, which for a reactive metal can take up most or all of the contact, as that may be only 11 Å thick", "the search is short and can miss the lowest arrangement, and the barriers have no image lowering or band bending", "the k-mesh is shifted to leave out the zone's centre, so states at a band's very edge aren't sampled; a negative barrier means that the Fermi level lies in the band, and its size is rough", "VASP supplied the band edges' small steps from the k-mesh to the true extrema, and the spin–orbit shift", "in choosing the cells, any more or less N than a stoichiometric face has was priced at whichever end of the semiconductor's range of chemical potentials favours it least"], "electron_barrier_eV": 3.3, "hole_barrier_eV": 2.48, "hse06_band_gap_eV": 5.78, "interface_energy_J_per_m2": 3.21, "interface_energy_with_no_reservoir_J_per_m2": 3.29, "values_are": "means over the cells", "cells_without_a_result": 0, "barrier_standard_error_eV": 0.27, "barrier_standard_error_is": "from the 0.27 eV by which such a contact's cells usually scatter", "chemical_potentials_against_the_elements_eV": {"B": -1.32, "N": -1.32, "V": -0.19, "Sb": -0.56}, "cells": [{"contact_face": "(110)", "contact_strains_percent": [4.2, 4.2], "area_angstrom2": 36.9, "formula": "B64N64Sb8V26", "electron_barrier_eV": 3.3, "hole_barrier_eV": 2.48, "interface_energy_J_per_m2": 3.21, "k_mesh": [6, 4, 1], "largest_force_eV_per_angstrom": 0.234, "relaxation_settled": true, "thickest_mixed_layer_angstrom": 0.0, "contact_atoms": 34, "contact_atoms_over_3.6_angstrom_from_the_semiconductors": 22, "structure_from_the_learned_potential": {"lattice_angstrom": [[5.11, 0.0, 0.0], [0.0, 7.227, 0.0], [-1.279, 1.817, 35.112]], "species": ["V", "V", "Sb", "Sb", "V", "V", "V", "V", "N", "N", "B", "B", "N", "N", "B", "B", "B", "B", "N", "N", "N", "N", "B", "B", "N", "N", "N", "B", "B", "B", "N", "B", "B", "B", "N", "N", "N", "B", "B", "N", "N", "N", "B", "B", "B", "B", "N", "N", "N", "N", "N", "N", "B", "B", "B", "B", "N", "N", "N", "N", "B", "B", "B", "B", "N", "N", "N", "N", "B", "B", "B", "B", "N", "N", "N", "N", "B", "B", "B", "B", "N", "N", "N", "N", "B", "B", "B", "B", "N", "N", "N", "N", "B", "B", "B", "B", "N", "B", "N", "N", "B", "B", "N", "B", "N", "B", "N", "N", "N", "B", "B", "B", "B", "B", "B", "B", "N", "N", "N", "N", "B", "B", "N", "N", "N", "N", "B", "B", "B", "N", "B", "N", "B", "B", "N", "N", "V", "V", "V", "V", "Sb", "Sb", "V", "V", "V", "V", "V", "V", "Sb", "Sb", "V", "V", "V", "V", "V", "V", "Sb", "Sb", "V", "V", "V", "V"], "cartesian_positions_angstrom": [[5.112, 0.422, -13.34], [2.556, 5.907, -13.222], [2.556, 1.536, -12.562], [5.111, 4.825, -12.439], [5.108, 2.076, -11.453], [2.558, 4.118, -11.39], [1.259, 6.908, -11.108], [3.848, 6.906, -11.11], [2.55, 2.684, -9.605], [5.102, 2.648, -9.546], [3.825, 1.832, -9.541], [1.273, 1.836, -9.537], [-0.004, 6.286, -9.527], [2.549, 6.346, -9.494], [1.298, 5.457, -9.484], [3.803, 5.456, -9.486], [5.108, 3.602, -8.327], [2.554, 3.576, -8.329], [3.823, 4.487, -8.315], [1.282, 4.485, -8.318], [1.273, 0.892, -8.273], [3.828, 0.887, -8.278], [5.108, 0.0, -8.264], [2.551, 0.024, -8.238], [0.003, 2.708, -7.02], [2.56, 2.702, -7.024], [5.109, 6.306, -7.005], [3.83, 5.406, -6.999], [3.838, 1.806, -7.004], [1.282, 1.808, -6.997], [2.552, 6.309, -7.001], [1.278, 5.406, -7.003], [2.554, 3.61, -5.743], [5.114, 3.613, -5.738], [3.832, 4.502, -5.746], [1.279, 4.511, -5.744], [3.838, 0.901, -5.738], [0.002, -0.002, -5.73], [2.563, -0.006, -5.724], [1.28, 0.893, -5.738], [5.113, 2.71, -4.469], [2.556, 2.71, -4.47], [3.833, 5.412, -4.465], [1.276, 5.417, -4.461], [3.836, 1.809, -4.46], [1.279, 1.806, -4.463], [5.106, 6.319, -4.468], [2.555, 6.316, -4.459], [3.832, 4.517, -3.194], [3.832, 0.903, -3.194], [1.278, 4.517, -3.194], [1.278, 0.903, -3.194], [0.0, 0.0, -3.194], [0.0, 3.613, -3.194], [2.555, 0.0, -3.194], [2.555, 3.613, -3.194], [0.0, 6.323, -1.916], [0.0, 2.71, -1.916], [2.555, 6.323, -1.916], [2.555, 2.71, -1.916], [1.278, 1.807, -1.916], [1.278, 5.42, -1.916], [3.832, 1.807, -1.916], [3.832, 5.42, -1.916], [1.278, 0.903, -0.639], [1.278, 4.517, -0.639], [3.832, 0.903, -0.639], [3.832, 4.517, -0.639], [2.555, 3.613, -0.639], [2.555, 7.227, -0.639], [5.11, 3.613, -0.639], [5.11, 7.227, -0.639], [2.555, 2.71, 0.639], [2.555, 6.323, 0.639], [0.0, 2.71, 0.639], [0.0, 6.323, 0.639], [3.832, 5.42, 0.639], [3.832, 1.807, 0.639], [1.278, 5.42, 0.639], [1.278, 1.807, 0.639], [3.832, 4.517, 1.916], [3.832, 0.903, 1.916], [1.278, 4.517, 1.916], [1.278, 0.903, 1.916], [0.0, 0.0, 1.916], [0.0, 3.613, 1.916], [2.555, 0.0, 1.916], [2.555, 3.613, 1.916], [0.0, 6.323, 3.194], [0.0, 2.71, 3.194], [2.555, 6.323, 3.194], [2.555, 2.71, 3.194], [1.278, 1.807, 3.194], [1.278, 5.42, 3.194], [3.832, 1.807, 3.194], [3.832, 5.42, 3.194], [3.829, 0.901, 4.462], [-0.002, 3.618, 4.457], [1.274, 0.901, 4.47], [1.275, 4.517, 4.47], [2.553, -0.002, 4.462], [-0.003, -0.001, 4.458], [3.827, 4.517, 4.47], [2.551, 3.614, 4.462], [-0.006, 2.71, 5.733], [3.826, 1.808, 5.723], [2.547, 2.707, 5.738], [2.548, 6.324, 5.748], [-0.006, 6.322, 5.744], [1.271, 1.81, 5.729], [1.274, 5.425, 5.736], [3.825, 5.423, 5.74], [-0.004, 3.621, 6.998], [5.102, -0.003, 7.004], [2.549, 0.002, 7.004], [2.55, 3.624, 6.995], [3.827, 0.903, 7.002], [1.267, 0.9, 7.009], [1.271, 4.522, 7.017], [3.828, 4.518, 7.022], [3.828, 1.848, 8.239], [1.273, 1.823, 8.266], [5.106, 2.714, 8.279], [2.548, 2.716, 8.275], [5.103, 6.306, 8.318], [2.561, 6.302, 8.315], [3.835, 5.395, 8.326], [1.275, 5.417, 8.326], [5.088, 0.054, 9.485], [3.833, 0.944, 9.492], [2.581, 0.049, 9.486], [1.281, 0.883, 9.527], [5.108, 3.657, 9.542], [2.557, 3.659, 9.542], [1.277, 4.472, 9.551], [3.833, 4.51, 9.605], [0.02, 1.504, 11.109], [2.541, 1.502, 11.108], [3.835, 5.937, 11.389], [1.277, 3.896, 11.457], [1.278, 6.646, 12.443], [3.834, 3.353, 12.564], [3.834, 0.497, 13.224], [1.28, 2.237, 13.344], [2.537, 5.026, 14.248], [5.133, 5.025, 14.248], [3.832, 2.272, 15.091], [1.28, 0.492, 15.055], [3.835, 6.831, 15.867], [1.278, 3.189, 15.893], [3.833, 4.14, 16.644], [1.28, 5.88, 16.646], [2.556, 1.384, 17.555], [5.11, 1.384, 17.557], [3.832, 5.881, 18.469], [1.278, 4.139, 18.47], [3.832, 3.187, 19.22], [1.277, 6.832, 19.246], [3.832, 0.492, 20.061], [1.277, 2.273, 20.025], [2.577, 5.024, 20.862], [5.087, 5.025, 20.863]]}, "structure_relaxed_in_r2scan": {"lattice_angstrom": [[5.11, 0.0, 0.0], [0.0, 7.227, 0.0], [-1.278, 1.818, 35.056]], "species": ["V", "V", "Sb", "Sb", "V", "V", "V", "V", "N", "N", "B", "B", "N", "N", "B", "B", "B", "B", "N", "N", "N", "N", "B", "B", "N", "N", "N", "B", "B", "B", "N", "B", "B", "B", "N", "N", "N", "B", "B", "N", "N", "N", "B", "B", "B", "B", "N", "N", "N", "N", "N", "N", "B", "B", "B", "B", "N", "N", "N", "N", "B", "B", "B", "B", "N", "N", "N", "N", "B", "B", "B", "B", "N", "N", "N", "N", "B", "B", "B", "B", "N", "N", "N", "N", "B", "B", "B", "B", "N", "N", "N", "N", "B", "B", "B", "B", "N", "B", "N", "N", "B", "B", "N", "B", "N", "B", "N", "N", "N", "B", "B", "B", "B", "B", "B", "B", "N", "N", "N", "N", "B", "B", "N", "N", "N", "N", "B", "B", "B", "N", "B", "N", "B", "B", "N", "N", "V", "V", "V", "V", "Sb", "Sb", "V", "V", "V", "V", "V", "V", "Sb", "Sb", "V", "V", "V", "V", "V", "V", "Sb", "Sb", "V", "V", "V", "V"], "cartesian_positions_angstrom": [[5.11, 0.389, -13.315], [2.556, 5.862, -13.218], [2.555, 1.482, -12.55], [5.111, 4.818, -12.432], [5.11, 2.03, -11.49], [2.556, 4.146, -11.472], [1.247, 6.882, -11.114], [3.863, 6.881, -11.114], [2.555, 2.714, -9.601], [5.11, 2.674, -9.572], [3.828, 1.87, -9.548], [1.281, 1.87, -9.549], [0.0, 6.272, -9.534], [2.554, 6.354, -9.492], [1.312, 5.436, -9.492], [3.797, 5.437, -9.492], [5.109, 3.611, -8.346], [2.556, 3.586, -8.332], [3.826, 4.495, -8.311], [1.285, 4.492, -8.312], [1.275, 0.902, -8.304], [3.835, 0.9, -8.304], [5.111, 0.009, -8.297], [2.554, 0.037, -8.272], [0.001, 2.719, -7.028], [2.556, 2.713, -7.021], [5.11, 6.324, -7.016], [3.832, 5.425, -7.015], [3.837, 1.817, -7.027], [1.275, 1.817, -7.025], [2.554, 6.327, -7.007], [1.278, 5.424, -7.017], [2.555, 3.615, -5.746], [5.111, 3.619, -5.75], [3.832, 4.518, -5.748], [1.279, 4.52, -5.75], [3.835, 0.912, -5.75], [-0.0, 0.006, -5.743], [2.556, 0.007, -5.74], [1.276, 0.909, -5.749], [5.111, 2.712, -4.474], [2.555, 2.711, -4.472], [3.833, 5.422, -4.467], [1.277, 5.422, -4.466], [3.834, 1.809, -4.468], [1.278, 1.807, -4.469], [5.11, 6.325, -4.471], [2.555, 6.325, -4.47], [3.832, 4.517, -3.194], [3.832, 0.903, -3.194], [1.278, 4.517, -3.194], [1.278, 0.903, -3.194], [0.0, 0.0, -3.194], [0.0, 3.613, -3.194], [2.555, 0.0, -3.194], [2.555, 3.613, -3.194], [0.0, 6.323, -1.916], [0.0, 2.71, -1.916], [2.555, 6.323, -1.916], [2.555, 2.71, -1.916], [1.278, 1.807, -1.916], [1.278, 5.42, -1.916], [3.832, 1.807, -1.916], [3.832, 5.42, -1.916], [1.278, 0.903, -0.639], [1.278, 4.517, -0.639], [3.832, 0.903, -0.639], [3.832, 4.517, -0.639], [2.555, 3.613, -0.639], [2.555, 7.227, -0.639], [5.11, 3.613, -0.639], [5.11, 7.227, -0.639], [2.555, 2.71, 0.639], [2.555, 6.323, 0.639], [0.0, 2.71, 0.639], [0.0, 6.323, 0.639], [3.832, 5.42, 0.639], [3.832, 1.807, 0.639], [1.278, 5.42, 0.639], [1.278, 1.807, 0.639], [3.832, 4.517, 1.916], [3.832, 0.903, 1.916], [1.278, 4.517, 1.916], [1.278, 0.903, 1.916], [0.0, 0.0, 1.916], [0.0, 3.613, 1.916], [2.555, 0.0, 1.916], [2.555, 3.613, 1.916], [0.0, 6.323, 3.194], [0.0, 2.71, 3.194], [2.555, 6.323, 3.194], [2.555, 2.71, 3.194], [1.278, 1.807, 3.194], [1.278, 5.42, 3.194], [3.832, 1.807, 3.194], [3.832, 5.42, 3.194], [3.832, 0.9, 4.464], [-0.001, 3.612, 4.47], [1.277, 0.901, 4.468], [1.277, 4.515, 4.47], [2.553, -0.002, 4.47], [0.0, -0.001, 4.469], [3.831, 4.516, 4.47], [2.555, 3.611, 4.471], [-0.001, 2.709, 5.747], [3.831, 1.804, 5.737], [2.553, 2.708, 5.748], [2.554, 6.318, 5.75], [-0.001, 6.317, 5.748], [1.276, 1.805, 5.742], [1.277, 5.416, 5.75], [3.831, 5.414, 5.748], [0.003, 3.616, 7.024], [5.107, -0.001, 7.014], [2.555, -0.0, 7.015], [2.55, 3.616, 7.024], [3.831, 0.902, 7.008], [1.276, 0.898, 7.016], [1.276, 4.518, 7.03], [3.831, 4.511, 7.022], [3.831, 1.842, 8.271], [1.276, 1.813, 8.295], [5.112, 2.706, 8.307], [2.55, 2.706, 8.306], [5.101, 6.3, 8.312], [2.561, 6.3, 8.314], [3.832, 5.393, 8.328], [1.276, 5.417, 8.343], [5.076, 0.019, 9.491], [3.832, 0.934, 9.493], [2.589, 0.018, 9.493], [1.278, 0.855, 9.535], [5.105, 3.679, 9.548], [2.559, 3.68, 9.548], [1.276, 4.482, 9.572], [3.832, 4.524, 9.599], [0.031, 1.466, 11.114], [2.524, 1.467, 11.114], [3.833, 5.957, 11.472], [1.278, 3.84, 11.489], [1.278, 6.631, 12.432], [3.833, 3.293, 12.55], [3.833, 0.449, 13.216], [1.278, 2.202, 13.316], [2.533, 4.982, 14.202], [5.132, 4.982, 14.202], [3.833, 2.239, 15.084], [1.278, 0.459, 15.06], [3.833, 6.78, 15.857], [1.278, 3.155, 15.872], [3.833, 4.098, 16.616], [1.278, 5.839, 16.615], [2.556, 1.344, 17.528], [5.109, 1.344, 17.528], [3.832, 5.84, 18.441], [1.278, 4.1, 18.439], [3.832, 3.156, 19.184], [1.277, 6.782, 19.199], [3.832, 0.461, 19.996], [1.278, 2.241, 19.973], [2.579, 4.985, 20.854], [5.086, 4.985, 20.854]]}}], "notes_on_the_results": {"notes": ["the search could add or remove atoms at the chemical potentials given, as if from a reservoir, and the interface energy includes what that gained; had the two crystals been their only source, with pure elements left over, the same cells would give 3.29 J/m², or less if those elements reacted in turn"]}, "run_times": ["structure search with the learned potential PET-MAD (162 atoms): 914 s on 16 vCPUs (AMD EPYC).", "r²SCAN relaxation in our DFT code (162 atoms): 394 s on 16 vCPUs (AMD EPYC).", "r²SCAN single point in our DFT code (162 atoms): 503 s on 16 vCPUs (AMD EPYC)."]}